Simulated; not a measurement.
{"formula": "CaLa3Mg4", "space_group": "Pmmm", "property": "relaxed structure and formation energy", "method": {"name": "r²SCAN", "program": "dft", "known_error": "On alloys and other crystals with few anions or none in our tests, it missed measured formation enthalpies by 0.05 eV per atom and volumes by 1.5% on average. Its competing phases and elements may have used one too. Put on one zero, their energies agreed within 0.13 meV per atom in nine of ten, but about one magnetic run in fifty ended in another state."}, "notes": ["A learned potential took the relaxation's first steps, and DFT finished it. No distortion of lower symmetry was looked for, except any that an order of spins or orbitals brings, so the crystal may be unstable against one.", "The hull is built from a list of measured and predicted phases of these elements, in the same method. Most of those were relaxed by a learned potential and then loosely by DFT, which in a few left the potential's cell as it was.", "The states at the Fermi level are averaged over about 0.1 eV.", "A label such as La1 counts that element's sites, in the structure's order.", "The formation energy is relative to fcc Ca, double hcp La and hcp Mg.", "Our list of phases has no other structure of this formula, so none was compared."], "values": {"formation_energy_eV_per_atom": -0.111, "energy_above_hull_meV_per_atom": 12, "cohesive_energy_eV_per_atom": 2.7, "band_gap_eV": 0.0, "states_at_fermi_level_per_eV_per_atom": 0.86, "unenhanced_sommerfeld_coefficient_mJ_per_K2_per_mol_of_atoms": 2.04, "density_g_per_cm3": 3.64, "volume_Å3_per_atom": 31.59, "magnetic_order": "none", "dimensions_of_bonding": 3, "is_polar": false, "nearest_neighbours_Å": {"La–Mg": 3.41, "Ca–Mg": 3.43}, "neighbours": {"Ca": "8 Mg (4 at 3.43 and 4 at 3.45 Å), 2 Ca at 3.99 Å and 4 La at 4.00 Å", "La1": "8 Mg (4 at 3.45 and 4 at 3.46 Å) and 6 La (4 at 3.95 and 2 at 3.99 Å)", "La2": "8 Mg (2 at 3.41, 4 at 3.45 and 2 at 3.48 Å), 4 La (2 at 3.95 and 2 at 3.99 Å) and 2 Ca at 4.00 Å", "Mg1": "4 Ca at 3.45 Å and 4 La at 3.48 Å", "Mg2": "8 La (4 at 3.41 and 4 at 3.45 Å) [cube]", "Mg3": "2 Ca at 3.43 Å and 6 La (4 at 3.45 and 2 at 3.46 Å)"}, "shortest_distances_of_other_pairs_Å": {"Mg–Mg": 3.97}, "lowest_mixture_of_other_formulas": [{"formula": "LaMg", "space_group": "Pm-3m", "share_of_atoms": 0.5, "formation_energy_eV_per_atom": -0.125, "structure_is_from": "the Materials Project"}, {"formula": "CaLaMg2", "space_group": "Fm-3m", "share_of_atoms": 0.5, "formation_energy_eV_per_atom": -0.12, "structure_is_from": "the Materials Project"}], "energy_above_that_mixture_meV_per_atom": 12}, "structure": {"cell": {"a": 3.994, "b": 5.634, "c": 11.231}, "sites": [["Ca", "1a", 0, 0, 0], ["La", "1c", 0, 0, 0.5], ["La", "2r", 0, 0.5, 0.2534], ["Mg", "1f", 0.5, 0.5, 0], ["Mg", "1h", 0.5, 0.5, 0.5], ["Mg", "2s", 0.5, 0, 0.2485]], "relaxed_in": "r²SCAN", "before_relaxation": {"source": "a calculated one from the Alexandria database", "space_group": "Pmmm", "cell": {"a": 3.974, "b": 5.614, "c": 11.192}, "sites": [["Ca", "1a", 0, 0, 0], ["La", "1c", 0, 0, 0.5], ["La", "2r", 0, 0.5, 0.2528], ["Mg", "1f", 0.5, 0.5, 0], ["Mg", "1h", 0.5, 0.5, 0.5], ["Mg", "2s", 0.5, 0, 0.2491]]}}, "notes_on_the_results": {"notes": ["The relaxed crystal is itself among the listed phases, one from Alexandria.", "No lower state came from starting with parallel or opposed spins."]}, "run_times": {"relaxation_and_ground_state": ["The learned potential PET-MAD, first guess at the structure, which DFT may not use (8 atoms): 13 s on 4 vCPUs (AMD EPYC).", "r²SCAN single point, 9 runs (8 atoms): from 16 s (160 k-points, light settings) to 37 s (378 k-points) on 4 vCPUs (AMD EPYC), summing to 4.1 min.", "r²SCAN single point, 4 runs (16 atoms, spin-polarised, light settings): from 12 s to 23 s (both of those: 80 k-points) on 16 vCPUs (AMD EPYC), summing to 76 s.", "r²SCAN relaxation (8 atoms, 160 k-points, 4 steps): 17 s on 16 vCPUs (AMD EPYC).", "r²SCAN single point with band energies (8 atoms, 180 k-points, bands at 179 k-points): 16 s on 16 vCPUs (AMD EPYC).", "Together these used 46 vCPU-minutes."]}}